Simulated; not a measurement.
{"material": "amorphous Si₀.₆Ga₀.₄O₁.₈ on 4H-SiC", "family": "amorphous insulators on GaN and silicon carbide", "design": {"channel": "4H-SiC", "host": "Si", "guest": "Ga", "share": 0.4, "nitrogen": 0}, "what": "one periodic stack of amorphous Si₀.₆Ga₀.₄O₁.₈ and 4H-SiC(0001), with two interfaces", "formula": "Ga16C120H24O84Si144", "method": "Quenched from the melt with the learned potential PET-MAD, and partly relaxed in r²SCAN with the channel's inner planes held. The barriers use this stack's line-up, HSE06 edges for the channel, and dielectric-dependent PBE0 edges for the vibrating glass. The channel is two mirrored halves, whose backs are capped with hydrogen and face each other across a gap.", "check_against_measurements": {"summary": "Barriers for holes were compared with 18 photoemission values from three groups, mostly of simple oxides on GaN. A change of insulator within one group's values was 0.63 eV off, against 1.03 eV for predicting no change, but among the metal oxides alone it was hardly better than predicting no change. Barriers for electrons failed the same check (1.6 eV off, no better than no change), and oxynitrides, the interface's own dipole and the other properties are unchecked.", "properties": {"barrier for holes": {"bar": "missed, with an error in a change of 0.63 eV, where 0.5 was allowed and predicting no change gives 1.03", "least_change_taken_as_resolved": "0.65 eV"}}, "failed": {"barrier for electrons": "an error in a change of 1.63 eV, against a bar of 0.50 and 1.60 for predicting no change"}}, "known_limit": "Against 12 measured cases on GaN and SiC, ten of this method's conduction edges were within about 0.8 eV, as often high as low. MgO's was about 3 eV too low, and that of an oxide of Al and Ti 1.5 eV too high. So a change in the barrier for electrons between insulators was no better than predicting none.", "caveats": ["By our own rule, a cell is partly crystallised if its cations' strongest Bragg peak is over half a perfect crystal's. Glassy ones have 0.15 to 0.4 of it, and some lie between.", "The hybrid's gaps of these glasses can miss those of real films by about 2 eV either way. Silica's is 9.9 eV against a measured 8.9 (Afanas'ev and Stesmans, 2000), and MgO's barriers on GaN are 2.3 eV for holes and 0.1 for electrons, against a measured 1.2 and 2.8 (Supardan and colleagues, 2019)."], "against_photoemission": "This very pair wasn't compared. In the check's SiO₂ on 4H-SiC, the insulator's conduction edge over the channel's valence edge is 0.13 eV above one group's measured value, and the barrier for holes is 0.88 eV above one group's measured value. This design may miss by another amount.", "quench_ps": 13.8, "partly_crystallised": false, "strongest_bragg_peak_of_the_cations": 0.2, "barriers_ev": {"electrons": 0.561, "holes": 3.617}, "r2scan_gap_at_one_k_point_ev": 1.631, "largest_force_left_ev_angstrom": 0.032, "structure_from_learned_potential": {"lattice_angstrom": [[9.228, 5.328, 0.0], [-9.228, 5.328, 0.0], [0.0, 0.0, 46.754]], "sites_fractional": [["Si", 0.9975, 0.5014, 0.5854], ["Si", 0.1683, 0.8325, 0.5877], ["Si", 0.9963, 0.9963, 0.5874], ["Si", 0.1655, 0.3356, 0.5872], ["Si", 0.3339, 0.6677, 0.5865], ["Si", 0.3312, 0.1746, 0.587], ["Si", 0.4993, 0.5059, 0.5878], ["Si", 0.6709, 0.8347, 0.5856], ["Si", 0.5006, 0.0011, 0.579], ["Si", 0.6676, 0.3396, 0.5856], ["Si", 0.8333, 0.6679, 0.584], ["Si", 0.8352, 0.1654, 0.5876], ["C", 0.1672, 0.6678, 0.5731], ["C", 0.3332, 0.0037, 0.5741], ["C", 0.1633, 0.1662, 0.5733], ["C", 0.3325, 0.5014, 0.5727], ["C", 0.5022, 0.8353, 0.5723], ["C", 0.4996, 0.337, 0.5735], ["C", 0.6666, 0.6678, 0.5719], ["C", 0.8342, 0.0018, 0.5724], ["C", 0.668, 0.1697, 0.5738], ["C", 0.8325, 0.5008, 0.5708], ["C", 0.0036, 0.834, 0.5729], ["C", 0.9977, 0.3338, 0.5733], ["Si", 0.1661, 0.6663, 0.5326], ["Si", 0.3322, 0.0006, 0.5321], ["Si", 0.1658, 0.1668, 0.5329], ["Si", 0.3329, 0.4998, 0.5327], ["Si", 0.5005, 0.833, 0.5316], ["Si", 0.4997, 0.3349, 0.5328], ["Si", 0.6664, 0.6665, 0.5321], ["Si", 0.8343, 0.0006, 0.5325], ["Si", 0.6679, 0.1678, 0.5319], ["Si", 0.8331, 0.5003, 0.5315], ["Si", 0.0008, 0.8334, 0.5325], ["Si", 0.9999, 0.3331, 0.5328], ["C", 0.1667, 0.5, 0.5189], ["C", 0.3333, 0.8333, 0.5189], ["C", 0.1667, 1.0, 0.5189], ["C", 0.3333, 0.3333, 0.5189], ["C", 0.5, 0.6667, 0.5189], ["C", 0.5, 0.1667, 0.5189], ["C", 0.6667, 0.5, 0.5189], ["C", 0.8333, 0.8333, 0.5189], ["C", 0.6667, 1.0, 0.5189], ["C", 0.8333, 0.3333, 0.5189], ["C", 0.0, 0.6667, 0.5189], ["C", 0.0, 0.1667, 0.5189], ["Si", 0.1667, 0.5, 0.4784], ["Si", 0.3333, 0.8333, 0.4784], ["Si", 0.1667, 1.0, 0.4784], ["Si", 0.3333, 0.3333, 0.4784], ["Si", 0.5, 0.6667, 0.4784], ["Si", 0.5, 0.1667, 0.4784], ["Si", 0.6667, 0.5, 0.4784], ["Si", 0.8333, 0.8333, 0.4784], ["Si", 0.6667, 1.0, 0.4784], ["Si", 0.8333, 0.3333, 0.4784], ["Si", 0.0, 0.6667, 0.4784], ["Si", 0.0, 0.1667, 0.4784], ["C", 0.1667, 0.6667, 0.4649], ["C", 0.3333, 0.0, 0.4649], ["C", 0.1667, 0.1667, 0.4649], ["C", 0.3333, 0.5, 0.4649], ["C", 0.5, 0.8333, 0.4649], ["C", 0.5, 0.3333, 0.4649], ["C", 0.6667, 0.6667, 0.4649], ["C", 0.8333, 0.0, 0.4649], ["C", 0.6667, 0.1667, 0.4649], ["C", 0.8333, 0.5, 0.4649], ["C", 0.0, 0.8333, 0.4649], ["C", 0.0, 0.3333, 0.4649], ["Si", 0.1667, 0.6667, 0.4246], ["Si", 0.3333, 0.0, 0.4246], ["Si", 0.1667, 0.1667, 0.4246], ["Si", 0.3333, 0.5, 0.4246], ["Si", 0.5, 0.8333, 0.4246], ["Si", 0.5, 0.3333, 0.4246], ["Si", 0.6667, 0.6667, 0.4246], ["Si", 0.8333, 0.0, 0.4246], ["Si", 0.6667, 0.1667, 0.4246], ["Si", 0.8333, 0.5, 0.4246], ["Si", 0.0, 0.8333, 0.4246], ["Si", 0.0, 0.3333, 0.4246], ["C", 1.0, 0.5, 0.4112], ["C", 0.1667, 0.8333, 0.4112], ["C", 0.0, 0.0, 0.4112], ["C", 0.1667, 0.3333, 0.4112], ["C", 0.3333, 0.6667, 0.4112], ["C", 0.3333, 0.1667, 0.4112], ["C", 0.5, 0.5, 0.4112], ["C", 0.6667, 0.8333, 0.4112], ["C", 0.5, 1.0, 0.4112], ["C", 0.6667, 0.3333, 0.4112], ["C", 0.8333, 0.6667, 0.4112], ["C", 0.8333, 0.1667, 0.4112], ["Si", 1.0, 0.5, 0.3707], ["Si", 0.1667, 0.8333, 0.3707], ["Si", 0.0, 0.0, 0.3707], ["Si", 0.1667, 0.3333, 0.3707], ["Si", 0.3333, 0.6667, 0.3707], ["Si", 0.3333, 0.1667, 0.3707], ["Si", 0.5, 0.5, 0.3707], ["Si", 0.6667, 0.8333, 0.3707], ["Si", 0.5, 1.0, 0.3707], ["Si", 0.6667, 0.3333, 0.3707], ["Si", 0.8333, 0.6667, 0.3707], ["Si", 0.8333, 0.1667, 0.3707], ["C", 0.1667, 0.6667, 0.3572], ["C", 0.3333, 0.0, 0.3572], ["C", 0.1667, 0.1667, 0.3572], ["C", 0.3333, 0.5, 0.3572], ["C", 0.5, 0.8333, 0.3572], ["C", 0.5, 0.3333, 0.3572], ["C", 0.6667, 0.6667, 0.3572], ["C", 0.8333, 0.0, 0.3572], ["C", 0.6667, 0.1667, 0.3572], ["C", 0.8333, 0.5, 0.3572], ["C", 0.0, 0.8333, 0.3572], ["C", 0.0, 0.3333, 0.3572], ["H", 0.1667, 0.6667, 0.3343], ["H", 0.3333, 0.0, 0.3343], ["H", 0.1667, 0.1667, 0.3343], ["H", 0.3333, 0.5, 0.3343], ["H", 0.5, 0.8333, 0.3343], ["H", 0.5, 0.3333, 0.3343], ["H", 0.6667, 0.6667, 0.3343], ["H", 0.8333, 0.0, 0.3343], ["H", 0.6667, 0.1667, 0.3343], ["H", 0.8333, 0.5, 0.3343], ["H", 0.0, 0.8333, 0.3343], ["H", 0.0, 0.3333, 0.3343], ["Si", 0.9997, 0.4984, 0.0028], ["Si", 0.1692, 0.8355, 0.0006], ["Si", 0.005, 0.0064, 0.9991], ["Si", 0.1615, 0.3309, 0.9997], ["Si", 0.331, 0.6688, 0.997], ["Si", 0.3362, 0.1714, 0.9992], ["Si", 0.5004, 0.5039, 0.9997], ["Si", 0.6706, 0.8365, 0.9979], ["Si", 0.5046, 0.0061, 0.998], ["Si", 0.6657, 0.3371, 0.002], ["Si", 0.8408, 0.6676, 0.9978], ["Si", 0.8335, 0.1698, 0.0014], ["C", 0.1687, 0.6684, 0.014], ["C", 0.3358, 0.0027, 0.0123], ["C", 0.1689, 0.1692, 0.0135], ["C", 0.3304, 0.5021, 0.0117], ["C", 0.5005, 0.8345, 0.011], ["C", 0.5, 0.3372, 0.0143], ["C", 0.6724, 0.67, 0.0117], ["C", 0.8356, 0.0019, 0.0129], ["C", 0.6666, 0.1698, 0.0143], ["C", 0.8337, 0.5024, 0.0142], ["C", 0.0014, 0.8369, 0.0124], ["C", 0.0004, 0.3337, 0.0149], ["Si", 0.1681, 0.6673, 0.054], ["Si", 0.334, 0.0005, 0.0532], ["Si", 0.1671, 0.167, 0.0537], ["Si", 0.3325, 0.5007, 0.053], ["Si", 0.4997, 0.8332, 0.0526], ["Si", 0.4997, 0.3338, 0.0541], ["Si", 0.6684, 0.6674, 0.0529], ["Si", 0.8336, 0.9998, 0.0534], ["Si", 0.6662, 0.1668, 0.0541], ["Si", 0.833, 0.5008, 0.0542], ["Si", 0.9997, 0.834, 0.0533], ["Si", 0.0002, 0.3332, 0.0545], ["C", 0.1667, 0.5, 0.0672], ["C", 0.3333, 0.8333, 0.0672], ["C", 0.1667, 1.0, 0.0672], ["C", 0.3333, 0.3333, 0.0672], ["C", 0.5, 0.6667, 0.0672], ["C", 0.5, 0.1667, 0.0672], ["C", 0.6667, 0.5, 0.0672], ["C", 0.8333, 0.8333, 0.0672], ["C", 0.6667, 1.0, 0.0672], ["C", 0.8333, 0.3333, 0.0672], ["C", 0.0, 0.6667, 0.0672], ["C", 0.0, 0.1667, 0.0672], ["Si", 0.1667, 0.5, 0.1077], ["Si", 0.3333, 0.8333, 0.1077], ["Si", 0.1667, 1.0, 0.1077], ["Si", 0.3333, 0.3333, 0.1077], ["Si", 0.5, 0.6667, 0.1077], ["Si", 0.5, 0.1667, 0.1077], ["Si", 0.6667, 0.5, 0.1077], ["Si", 0.8333, 0.8333, 0.1077], ["Si", 0.6667, 1.0, 0.1077], ["Si", 0.8333, 0.3333, 0.1077], ["Si", 0.0, 0.6667, 0.1077], ["Si", 0.0, 0.1667, 0.1077], ["C", 0.1667, 0.6667, 0.1212], ["C", 0.3333, 0.0, 0.1212], ["C", 0.1667, 0.1667, 0.1212], ["C", 0.3333, 0.5, 0.1212], ["C", 0.5, 0.8333, 0.1212], ["C", 0.5, 0.3333, 0.1212], ["C", 0.6667, 0.6667, 0.1212], ["C", 0.8333, 0.0, 0.1212], ["C", 0.6667, 0.1667, 0.1212], ["C", 0.8333, 0.5, 0.1212], ["C", 0.0, 0.8333, 0.1212], ["C", 0.0, 0.3333, 0.1212], ["Si", 0.1667, 0.6667, 0.1616], ["Si", 0.3333, 0.0, 0.1616], ["Si", 0.1667, 0.1667, 0.1616], ["Si", 0.3333, 0.5, 0.1616], ["Si", 0.5, 0.8333, 0.1616], ["Si", 0.5, 0.3333, 0.1616], ["Si", 0.6667, 0.6667, 0.1616], ["Si", 0.8333, 0.0, 0.1616], ["Si", 0.6667, 0.1667, 0.1616], ["Si", 0.8333, 0.5, 0.1616], ["Si", 0.0, 0.8333, 0.1616], ["Si", 0.0, 0.3333, 0.1616], ["C", 1.0, 0.5, 0.1749], ["C", 0.1667, 0.8333, 0.1749], ["C", 0.0, 0.0, 0.1749], ["C", 0.1667, 0.3333, 0.1749], ["C", 0.3333, 0.6667, 0.1749], ["C", 0.3333, 0.1667, 0.1749], ["C", 0.5, 0.5, 0.1749], ["C", 0.6667, 0.8333, 0.1749], ["C", 0.5, 1.0, 0.1749], ["C", 0.6667, 0.3333, 0.1749], ["C", 0.8333, 0.6667, 0.1749], ["C", 0.8333, 0.1667, 0.1749], ["Si", 1.0, 0.5, 0.2154], ["Si", 0.1667, 0.8333, 0.2154], ["Si", 0.0, 0.0, 0.2154], ["Si", 0.1667, 0.3333, 0.2154], ["Si", 0.3333, 0.6667, 0.2154], ["Si", 0.3333, 0.1667, 0.2154], ["Si", 0.5, 0.5, 0.2154], ["Si", 0.6667, 0.8333, 0.2154], ["Si", 0.5, 1.0, 0.2154], ["Si", 0.6667, 0.3333, 0.2154], ["Si", 0.8333, 0.6667, 0.2154], ["Si", 0.8333, 0.1667, 0.2154], ["C", 0.1667, 0.6667, 0.2289], ["C", 0.3333, 0.0, 0.2289], ["C", 0.1667, 0.1667, 0.2289], ["C", 0.3333, 0.5, 0.2289], ["C", 0.5, 0.8333, 0.2289], ["C", 0.5, 0.3333, 0.2289], ["C", 0.6667, 0.6667, 0.2289], ["C", 0.8333, 0.0, 0.2289], ["C", 0.6667, 0.1667, 0.2289], ["C", 0.8333, 0.5, 0.2289], ["C", 0.0, 0.8333, 0.2289], ["C", 0.0, 0.3333, 0.2289], ["H", 0.1667, 0.6667, 0.2518], ["H", 0.3333, 0.0, 0.2518], ["H", 0.1667, 0.1667, 0.2518], ["H", 0.3333, 0.5, 0.2518], ["H", 0.5, 0.8333, 0.2518], ["H", 0.5, 0.3333, 0.2518], ["H", 0.6667, 0.6667, 0.2518], ["H", 0.8333, 0.0, 0.2518], ["H", 0.6667, 0.1667, 0.2518], ["H", 0.8333, 0.5, 0.2518], ["H", 0.0, 0.8333, 0.2518], ["H", 0.0, 0.3333, 0.2518], ["Si", 0.9335, 0.6762, 0.6849], ["Si", 0.9542, 0.076, 0.8498], ["O", 0.5276, 0.9369, 0.7575], ["O", 0.9341, 0.0685, 0.8153], ["Ga", 0.3421, 0.1637, 0.7945], ["Ga", 0.5153, 0.0324, 0.792], ["O", 0.7454, 0.3104, 0.7421], ["O", 0.5243, 0.0287, 0.9636], ["O", 0.6688, 0.8259, 0.6199], ["O", 0.498, 0.5167, 0.622], ["Si", 0.0594, 0.1682, 0.9431], ["O", 0.9642, 0.3075, 0.6677], ["O", 0.8783, 0.662, 0.9624], ["O", 0.5371, 0.3664, 0.731], ["O", 0.691, 0.3613, 0.6204], ["O", 0.1166, 0.1994, 0.8561], ["O", 0.525, 0.1163, 0.7131], ["O", 0.0346, 0.146, 0.7115], ["O", 0.8331, 0.1785, 0.9671], ["Si", 0.2049, 0.2186, 0.7101], ["O", 0.8452, 0.0197, 0.669], ["O", 0.7181, 0.8697, 0.721], ["O", 0.8241, 0.1538, 0.622], ["O", 0.9067, 0.6193, 0.7169], ["Ga", 0.5013, 0.3471, 0.9486], ["O", 0.3056, 0.5405, 0.6709], ["O", 0.0127, 0.891, 0.732], ["Si", 0.3736, 0.8138, 0.7411], ["Si", 0.2771, 0.6795, 0.9279], ["Si", 0.2847, 0.2778, 0.849], ["Si", 0.4573, 0.4589, 0.7371], ["O", 0.3463, 0.1829, 0.8641], ["O", 0.3198, 0.2941, 0.8151], ["Si", 0.4879, 0.9203, 0.8903], ["O", 0.328, 0.5821, 0.907], ["Ga", 0.7491, 0.893, 0.9292], ["O", 0.1706, 0.2351, 0.9167], ["Ga", 0.8842, 0.4934, 0.7427], ["O", 0.6584, 0.3368, 0.966], ["O", 0.9191, 0.9161, 0.8602], ["O", 0.8315, 0.5305, 0.6661], ["O", 0.9197, 0.3067, 0.8003], ["O", 0.7556, 0.766, 0.9048], ["Si", 0.7252, 0.4971, 0.8386], ["Si", 0.8303, 0.1561, 0.6574], ["O", 0.6251, 0.3371, 0.8521], ["O", 0.6339, 0.5347, 0.815], ["O", 0.4171, 0.8512, 0.8095], ["O", 0.1296, 0.3084, 0.965], ["Ga", 0.5793, 0.8547, 0.8269], ["O", 0.1557, 0.8105, 0.9658], ["O", 0.5374, 0.6011, 0.7182], ["O", 0.9763, 0.9704, 0.6212], ["O", 0.2654, 0.1138, 0.7213], ["O", 0.3266, 0.1879, 0.6214], ["Ga", 0.6881, 0.9055, 0.7587], ["Ga", 0.4493, 0.6311, 0.6447], ["O", 0.3901, 0.938, 0.6659], ["Ga", 0.4269, 0.6263, 0.865], ["O", 0.1964, 0.0205, 0.7754], ["O", 0.4954, 0.1713, 0.7692], ["O", 0.3463, 0.186, 0.9648], ["Ga", 0.1519, 0.3858, 0.6579], ["Si", 0.9748, 0.4782, 0.8042], ["O", 0.1004, 0.7383, 0.6744], ["O", 0.4743, 0.5036, 0.7707], ["O", 0.9925, 0.5542, 0.7734], ["Ga", 0.2921, 0.6631, 0.7985], ["O", 0.6734, 0.1333, 0.6671], ["Si", 0.312, 0.1733, 0.6557], ["O", 0.2884, 0.3663, 0.7287], ["Ga", 0.9165, 0.9513, 0.7067], ["Ga", 0.3333, 0.4037, 0.91], ["O", 0.8316, 0.6519, 0.6191], ["Si", 0.8313, 0.5082, 0.6326], ["Si", 0.5738, 0.2393, 0.7376], ["O", 0.9752, 0.5072, 0.6202], ["O", 0.6423, 0.9581, 0.9046], ["Si", 0.5459, 0.5996, 0.7987], ["O", 0.7886, 0.6248, 0.8621], ["O", 0.4997, 0.5015, 0.9654], ["O", 0.1596, 0.3337, 0.6211], ["O", 0.3048, 0.6676, 0.76], ["O", 0.5981, 0.7507, 0.6702], ["O", 0.1321, 0.5586, 0.8191], ["O", 0.0191, 0.0265, 0.9636], ["Si", 0.0266, 0.6554, 0.9532], ["O", 0.2511, 0.2614, 0.675], ["O", 0.4712, 0.213, 0.6668], ["Si", 0.487, 0.1756, 0.8543], ["O", 0.9061, 0.0846, 0.923], ["O", 0.9993, 0.5056, 0.9681], ["O", 0.4458, 0.1119, 0.821], ["O", 0.1921, 0.0074, 0.6627], ["O", 0.3513, 0.6885, 0.6201], ["O", 0.8567, 0.4947, 0.8228], ["Si", 0.1782, 0.9691, 0.742], ["Si", 0.2206, 0.8743, 0.6564], ["O", 0.3653, 0.841, 0.9139], ["O", 0.4928, 0.3897, 0.9121], ["O", 0.107, 0.642, 0.924], ["O", 0.4415, 0.7889, 0.712], ["O", 0.7477, 0.2605, 0.914], ["O", 0.643, 0.7759, 0.7902], ["O", 0.8844, 0.7997, 0.6783], ["O", 0.8461, 0.1267, 0.8622], ["O", 0.4213, 0.609, 0.8188], ["O", 0.4454, 0.8073, 0.8629], ["Ga", 0.6862, 0.19, 0.9493], ["O", 0.1904, 0.8394, 0.6222], ["Si", 0.7803, 0.7669, 0.8713], ["Si", 0.565, 0.7486, 0.7035], ["Si", 0.8528, 0.1359, 0.7974], ["O", 0.6824, 0.0505, 0.8109], ["O", 0.6747, 0.8345, 0.9634], ["O", 0.6372, 0.7505, 0.853], ["Si", 0.5168, 0.0971, 0.6784], ["Ga", 0.8091, 0.1514, 0.8983], ["O", 0.2629, 0.8753, 0.7373], ["Ga", 0.8167, 0.8671, 0.6458], ["O", 0.3182, 0.6669, 0.9612], ["O", 0.3542, 0.4324, 0.8668], ["O", 0.5084, 0.0661, 0.8748], ["O", 0.8386, 0.0822, 0.7651]]}, "structure_after_r2scan": {"lattice_angstrom": [[9.228, 5.328, 0.0], [-9.228, 5.328, 0.0], [0.0, 0.0, 46.754]], "sites_fractional": [["Si", 0.997, 0.4987, 0.5854], ["Si", 0.167, 0.8291, 0.5871], ["Si", 0.9959, 0.9934, 0.5875], ["Si", 0.1647, 0.3324, 0.5871], ["Si", 0.3328, 0.6646, 0.5866], ["Si", 0.3305, 0.1707, 0.5868], ["Si", 0.4981, 0.5017, 0.5875], ["Si", 0.6696, 0.8319, 0.5858], ["Si", 0.4996, 0.9984, 0.5793], ["Si", 0.6661, 0.3359, 0.5854], ["Si", 0.8322, 0.665, 0.5842], ["Si", 0.8343, 0.1622, 0.5875], ["C", 0.1663, 0.6648, 0.5731], ["C", 0.3322, 0.0009, 0.5738], ["C", 0.1629, 0.1637, 0.5734], ["C", 0.3317, 0.4986, 0.5727], ["C", 0.5009, 0.8325, 0.5725], ["C", 0.4986, 0.3335, 0.5734], ["C", 0.6659, 0.6652, 0.5721], ["C", 0.8335, 0.9992, 0.5725], ["C", 0.6674, 0.167, 0.5738], ["C", 0.8319, 0.4986, 0.571], ["C", 0.0022, 0.8311, 0.5729], ["C", 0.9971, 0.3314, 0.5735], ["Si", 0.1659, 0.6655, 0.5326], ["Si", 0.3324, 0.0001, 0.532], ["Si", 0.1656, 0.1663, 0.533], ["Si", 0.3326, 0.4993, 0.5328], ["Si", 0.5004, 0.8326, 0.5316], ["Si", 0.4995, 0.3343, 0.5327], ["Si", 0.6665, 0.6662, 0.5322], ["Si", 0.8342, 0.0001, 0.5325], ["Si", 0.6675, 0.1671, 0.5319], ["Si", 0.833, 0.5001, 0.5316], ["Si", 0.0004, 0.8327, 0.5325], ["Si", 0.9998, 0.3327, 0.5328], ["C", 0.1667, 0.5, 0.5189], ["C", 0.3333, 0.8333, 0.5189], ["C", 0.1667, 1.0, 0.5189], ["C", 0.3333, 0.3333, 0.5189], ["C", 0.5, 0.6667, 0.5189], ["C", 0.5, 0.1667, 0.5189], ["C", 0.6667, 0.5, 0.5189], ["C", 0.8333, 0.8333, 0.5189], ["C", 0.6667, 1.0, 0.5189], ["C", 0.8333, 0.3333, 0.5189], ["C", 0.0, 0.6667, 0.5189], ["C", 0.0, 0.1667, 0.5189], ["Si", 0.1667, 0.5, 0.4784], ["Si", 0.3333, 0.8333, 0.4784], ["Si", 0.1667, 1.0, 0.4784], ["Si", 0.3333, 0.3333, 0.4784], ["Si", 0.5, 0.6667, 0.4784], ["Si", 0.5, 0.1667, 0.4784], ["Si", 0.6667, 0.5, 0.4784], ["Si", 0.8333, 0.8333, 0.4784], ["Si", 0.6667, 1.0, 0.4784], ["Si", 0.8333, 0.3333, 0.4784], ["Si", 0.0, 0.6667, 0.4784], ["Si", 0.0, 0.1667, 0.4784], ["C", 0.1667, 0.6667, 0.4649], ["C", 0.3333, 0.0, 0.4649], ["C", 0.1667, 0.1667, 0.4649], ["C", 0.3333, 0.5, 0.4649], ["C", 0.5, 0.8333, 0.4649], ["C", 0.5, 0.3333, 0.4649], ["C", 0.6667, 0.6667, 0.4649], ["C", 0.8333, 0.0, 0.4649], ["C", 0.6667, 0.1667, 0.4649], ["C", 0.8333, 0.5, 0.4649], ["C", 0.0, 0.8333, 0.4649], ["C", 0.0, 0.3333, 0.4649], ["Si", 0.1667, 0.6667, 0.4246], ["Si", 0.3333, 0.0, 0.4246], ["Si", 0.1667, 0.1667, 0.4246], ["Si", 0.3333, 0.5, 0.4246], ["Si", 0.5, 0.8333, 0.4246], ["Si", 0.5, 0.3333, 0.4246], ["Si", 0.6667, 0.6667, 0.4246], ["Si", 0.8333, 0.0, 0.4246], ["Si", 0.6667, 0.1667, 0.4246], ["Si", 0.8333, 0.5, 0.4246], ["Si", 0.0, 0.8333, 0.4246], ["Si", 0.0, 0.3333, 0.4246], ["C", 1.0, 0.5, 0.4112], ["C", 0.1667, 0.8333, 0.4112], ["C", 0.0, 0.0, 0.4112], ["C", 0.1667, 0.3333, 0.4112], ["C", 0.3333, 0.6667, 0.4112], ["C", 0.3333, 0.1667, 0.4112], ["C", 0.5, 0.5, 0.4112], ["C", 0.6667, 0.8333, 0.4112], ["C", 0.5, 1.0, 0.4112], ["C", 0.6667, 0.3333, 0.4112], ["C", 0.8333, 0.6667, 0.4112], ["C", 0.8333, 0.1667, 0.4112], ["Si", 1.0, 0.5, 0.3707], ["Si", 0.1667, 0.8333, 0.3707], ["Si", 0.0, 0.0, 0.3707], ["Si", 0.1667, 0.3333, 0.3707], ["Si", 0.3333, 0.6667, 0.3707], ["Si", 0.3333, 0.1667, 0.3707], ["Si", 0.5, 0.5, 0.3707], ["Si", 0.6667, 0.8333, 0.3707], ["Si", 0.5, 1.0, 0.3707], ["Si", 0.6667, 0.3333, 0.3707], ["Si", 0.8333, 0.6667, 0.3707], ["Si", 0.8333, 0.1667, 0.3707], ["C", 0.1667, 0.6667, 0.3572], ["C", 0.3333, 0.0, 0.3572], ["C", 0.1667, 0.1667, 0.3572], ["C", 0.3333, 0.5, 0.3572], ["C", 0.5, 0.8333, 0.3572], ["C", 0.5, 0.3333, 0.3572], ["C", 0.6667, 0.6667, 0.3572], ["C", 0.8333, 0.0, 0.3572], ["C", 0.6667, 0.1667, 0.3572], ["C", 0.8333, 0.5, 0.3572], ["C", 0.0, 0.8333, 0.3572], ["C", 0.0, 0.3333, 0.3572], ["H", 0.1667, 0.6667, 0.3343], ["H", 0.3333, 0.0, 0.3343], ["H", 0.1667, 0.1667, 0.3343], ["H", 0.3333, 0.5, 0.3343], ["H", 0.5, 0.8333, 0.3343], ["H", 0.5, 0.3333, 0.3343], ["H", 0.6667, 0.6667, 0.3343], ["H", 0.8333, 0.0, 0.3343], ["H", 0.6667, 0.1667, 0.3343], ["H", 0.8333, 0.5, 0.3343], ["H", 0.0, 0.8333, 0.3343], ["H", 0.0, 0.3333, 0.3343], ["Si", 0.999, 0.4975, 0.0031], ["Si", 0.1679, 0.8342, 0.0011], ["Si", 0.0025, 0.0033, 0.0002], ["Si", 0.1607, 0.3286, 0.0], ["Si", 0.33, 0.6672, 0.9982], ["Si", 0.3351, 0.1701, 0.9994], ["Si", 0.5008, 0.5031, 0.0], ["Si", 0.6681, 0.8345, 0.9987], ["Si", 0.5029, 0.0034, 0.9987], ["Si", 0.6651, 0.3355, 0.002], ["Si", 0.8395, 0.6665, 0.9984], ["Si", 0.8336, 0.1692, 0.0017], ["C", 0.1677, 0.6674, 0.0143], ["C", 0.3347, 0.0016, 0.0124], ["C", 0.168, 0.1673, 0.0137], ["C", 0.3301, 0.5002, 0.0117], ["C", 0.4991, 0.8328, 0.0117], ["C", 0.4997, 0.336, 0.0143], ["C", 0.6715, 0.6691, 0.0121], ["C", 0.8339, 0.0006, 0.0132], ["C", 0.6663, 0.1686, 0.0143], ["C", 0.8326, 0.5006, 0.0143], ["C", 0.0006, 0.8354, 0.0129], ["C", 0.0004, 0.3331, 0.0149], ["Si", 0.1678, 0.667, 0.0542], ["Si", 0.3337, 0.0003, 0.0533], ["Si", 0.1671, 0.1668, 0.0538], ["Si", 0.3323, 0.5, 0.0531], ["Si", 0.4994, 0.8329, 0.0529], ["Si", 0.4997, 0.3336, 0.0541], ["Si", 0.6684, 0.6672, 0.0531], ["Si", 0.8332, 0.9996, 0.0536], ["Si", 0.6662, 0.1667, 0.0541], ["Si", 0.8325, 0.5003, 0.0543], ["Si", 0.9995, 0.8336, 0.0536], ["Si", 0.0003, 0.3332, 0.0546], ["C", 0.1667, 0.5, 0.0672], ["C", 0.3333, 0.8333, 0.0672], ["C", 0.1667, 1.0, 0.0672], ["C", 0.3333, 0.3333, 0.0672], ["C", 0.5, 0.6667, 0.0672], ["C", 0.5, 0.1667, 0.0672], ["C", 0.6667, 0.5, 0.0672], ["C", 0.8333, 0.8333, 0.0672], ["C", 0.6667, 1.0, 0.0672], ["C", 0.8333, 0.3333, 0.0672], ["C", 0.0, 0.6667, 0.0672], ["C", 0.0, 0.1667, 0.0672], ["Si", 0.1667, 0.5, 0.1077], ["Si", 0.3333, 0.8333, 0.1077], ["Si", 0.1667, 1.0, 0.1077], ["Si", 0.3333, 0.3333, 0.1077], ["Si", 0.5, 0.6667, 0.1077], ["Si", 0.5, 0.1667, 0.1077], ["Si", 0.6667, 0.5, 0.1077], ["Si", 0.8333, 0.8333, 0.1077], ["Si", 0.6667, 1.0, 0.1077], ["Si", 0.8333, 0.3333, 0.1077], ["Si", 0.0, 0.6667, 0.1077], ["Si", 0.0, 0.1667, 0.1077], ["C", 0.1667, 0.6667, 0.1212], ["C", 0.3333, 0.0, 0.1212], ["C", 0.1667, 0.1667, 0.1212], ["C", 0.3333, 0.5, 0.1212], ["C", 0.5, 0.8333, 0.1212], ["C", 0.5, 0.3333, 0.1212], ["C", 0.6667, 0.6667, 0.1212], ["C", 0.8333, 0.0, 0.1212], ["C", 0.6667, 0.1667, 0.1212], ["C", 0.8333, 0.5, 0.1212], ["C", 0.0, 0.8333, 0.1212], ["C", 0.0, 0.3333, 0.1212], ["Si", 0.1667, 0.6667, 0.1616], ["Si", 0.3333, 0.0, 0.1616], ["Si", 0.1667, 0.1667, 0.1616], ["Si", 0.3333, 0.5, 0.1616], ["Si", 0.5, 0.8333, 0.1616], ["Si", 0.5, 0.3333, 0.1616], ["Si", 0.6667, 0.6667, 0.1616], ["Si", 0.8333, 0.0, 0.1616], ["Si", 0.6667, 0.1667, 0.1616], ["Si", 0.8333, 0.5, 0.1616], ["Si", 0.0, 0.8333, 0.1616], ["Si", 0.0, 0.3333, 0.1616], ["C", 1.0, 0.5, 0.1749], ["C", 0.1667, 0.8333, 0.1749], ["C", 0.0, 0.0, 0.1749], ["C", 0.1667, 0.3333, 0.1749], ["C", 0.3333, 0.6667, 0.1749], ["C", 0.3333, 0.1667, 0.1749], ["C", 0.5, 0.5, 0.1749], ["C", 0.6667, 0.8333, 0.1749], ["C", 0.5, 1.0, 0.1749], ["C", 0.6667, 0.3333, 0.1749], ["C", 0.8333, 0.6667, 0.1749], ["C", 0.8333, 0.1667, 0.1749], ["Si", 1.0, 0.5, 0.2154], ["Si", 0.1667, 0.8333, 0.2154], ["Si", 0.0, 0.0, 0.2154], ["Si", 0.1667, 0.3333, 0.2154], ["Si", 0.3333, 0.6667, 0.2154], ["Si", 0.3333, 0.1667, 0.2154], ["Si", 0.5, 0.5, 0.2154], ["Si", 0.6667, 0.8333, 0.2154], ["Si", 0.5, 1.0, 0.2154], ["Si", 0.6667, 0.3333, 0.2154], ["Si", 0.8333, 0.6667, 0.2154], ["Si", 0.8333, 0.1667, 0.2154], ["C", 0.1667, 0.6667, 0.2289], ["C", 0.3333, 0.0, 0.2289], ["C", 0.1667, 0.1667, 0.2289], ["C", 0.3333, 0.5, 0.2289], ["C", 0.5, 0.8333, 0.2289], ["C", 0.5, 0.3333, 0.2289], ["C", 0.6667, 0.6667, 0.2289], ["C", 0.8333, 0.0, 0.2289], ["C", 0.6667, 0.1667, 0.2289], ["C", 0.8333, 0.5, 0.2289], ["C", 0.0, 0.8333, 0.2289], ["C", 0.0, 0.3333, 0.2289], ["H", 0.1667, 0.6667, 0.2518], ["H", 0.3333, 0.0, 0.2518], ["H", 0.1667, 0.1667, 0.2518], ["H", 0.3333, 0.5, 0.2518], ["H", 0.5, 0.8333, 0.2518], ["H", 0.5, 0.3333, 0.2518], ["H", 0.6667, 0.6667, 0.2518], ["H", 0.8333, 0.0, 0.2518], ["H", 0.6667, 0.1667, 0.2518], ["H", 0.8333, 0.5, 0.2518], ["H", 0.0, 0.8333, 0.2518], ["H", 0.0, 0.3333, 0.2518], ["Si", 0.9334, 0.6628, 0.6847], ["Si", 0.9463, 0.057, 0.8507], ["O", 0.5141, 0.9029, 0.7583], ["O", 0.922, 0.0548, 0.8164], ["Ga", 0.3418, 0.1546, 0.7932], ["Ga", 0.4908, 0.9961, 0.7915], ["O", 0.7401, 0.2854, 0.7395], ["O", 0.5215, 0.0222, 0.9642], ["O", 0.6674, 0.8218, 0.6202], ["O", 0.4964, 0.5077, 0.6219], ["Si", 0.0392, 0.156, 0.9446], ["O", 0.9615, 0.2924, 0.6687], ["O", 0.8762, 0.6612, 0.9629], ["O", 0.5352, 0.3444, 0.7285], ["O", 0.6881, 0.3559, 0.6203], ["O", 0.1162, 0.1458, 0.8562], ["O", 0.5154, 0.0882, 0.7126], ["O", 0.0324, 0.1304, 0.7118], ["O", 0.8359, 0.1806, 0.9671], ["Si", 0.2025, 0.2017, 0.7092], ["O", 0.8429, 0.0051, 0.6685], ["O", 0.7168, 0.858, 0.7192], ["O", 0.8237, 0.149, 0.622], ["O", 0.9127, 0.6055, 0.7168], ["Ga", 0.501, 0.3474, 0.9489], ["O", 0.3023, 0.5277, 0.671], ["O", 0.0086, 0.8759, 0.7313], ["Si", 0.3649, 0.7898, 0.7394], ["Si", 0.2728, 0.6766, 0.9296], ["Si", 0.2804, 0.2607, 0.8492], ["Si", 0.457, 0.4372, 0.736], ["O", 0.369, 0.1933, 0.8648], ["O", 0.3163, 0.2795, 0.8154], ["Si", 0.4793, 0.9061, 0.8893], ["O", 0.3193, 0.5694, 0.91], ["Ga", 0.7356, 0.8727, 0.9295], ["O", 0.1409, 0.2155, 0.9165], ["Ga", 0.8792, 0.4671, 0.7405], ["O", 0.6568, 0.3325, 0.9658], ["O", 0.8825, 0.8913, 0.8612], ["O", 0.8287, 0.5178, 0.6662], ["O", 0.8598, 0.268, 0.8049], ["O", 0.7409, 0.7391, 0.9072], ["Si", 0.7316, 0.4876, 0.8377], ["Si", 0.8285, 0.1427, 0.6571], ["O", 0.6407, 0.3205, 0.8489], ["O", 0.6365, 0.5214, 0.8147], ["O", 0.3711, 0.8158, 0.8087], ["O", 0.1269, 0.3014, 0.9652], ["Ga", 0.5227, 0.8057, 0.8287], ["O", 0.1533, 0.8084, 0.9662], ["O", 0.5383, 0.5891, 0.7201], ["O", 0.9772, 0.9661, 0.6214], ["O", 0.2623, 0.0962, 0.7204], ["O", 0.3264, 0.1782, 0.6214], ["Ga", 0.6848, 0.8837, 0.7572], ["Ga", 0.4445, 0.6183, 0.6442], ["O", 0.3872, 0.9212, 0.6648], ["Ga", 0.4163, 0.6065, 0.874], ["O", 0.197, 0.0082, 0.7744], ["O", 0.4924, 0.1494, 0.7683], ["O", 0.3452, 0.1865, 0.9648], ["Ga", 0.1476, 0.3761, 0.6575], ["Si", 0.9587, 0.444, 0.8041], ["O", 0.1, 0.7248, 0.674], ["O", 0.4705, 0.4618, 0.7704], ["O", 0.977, 0.5123, 0.7725], ["Ga", 0.2736, 0.6261, 0.7945], ["O", 0.671, 0.1174, 0.6672], ["Si", 0.3109, 0.1601, 0.6554], ["O", 0.2879, 0.349, 0.7277], ["Ga", 0.9141, 0.9372, 0.7053], ["Ga", 0.3075, 0.3746, 0.9111], ["O", 0.8296, 0.6476, 0.6196], ["Si", 0.8286, 0.5016, 0.6324], ["Si", 0.5681, 0.2153, 0.7363], ["O", 0.9736, 0.5025, 0.6204], ["O", 0.6345, 0.9346, 0.9014], ["Si", 0.557, 0.5841, 0.7945], ["O", 0.7761, 0.6036, 0.8634], ["O", 0.5045, 0.5027, 0.9657], ["O", 0.1581, 0.3269, 0.6211], ["O", 0.2896, 0.6374, 0.7563], ["O", 0.5961, 0.727, 0.6698], ["O", 0.1218, 0.4983, 0.8151], ["O", 0.0105, 0.0182, 0.9647], ["Si", 0.0234, 0.6546, 0.9536], ["O", 0.2496, 0.2472, 0.6746], ["O", 0.4688, 0.1966, 0.667], ["Si", 0.4936, 0.1668, 0.8523], ["O", 0.886, 0.0649, 0.9246], ["O", 0.9984, 0.5055, 0.9684], ["O", 0.4391, 0.0952, 0.8201], ["O", 0.1914, 0.9942, 0.6628], ["O", 0.3476, 0.6798, 0.6205], ["O", 0.8775, 0.5073, 0.8237], ["Si", 0.1744, 0.9526, 0.7412], ["Si", 0.2179, 0.8607, 0.6555], ["O", 0.3651, 0.8356, 0.9147], ["O", 0.4778, 0.3848, 0.9125], ["O", 0.1045, 0.6407, 0.9245], ["O", 0.44, 0.7727, 0.7106], ["O", 0.7277, 0.2357, 0.9136], ["O", 0.6661, 0.7418, 0.7815], ["O", 0.884, 0.7858, 0.6779], ["O", 0.8668, 0.1383, 0.8637], ["O", 0.4368, 0.6126, 0.8123], ["O", 0.4161, 0.7779, 0.8639], ["Ga", 0.6816, 0.182, 0.9501], ["O", 0.1863, 0.8303, 0.6216], ["Si", 0.756, 0.7378, 0.8732], ["Si", 0.5639, 0.7312, 0.7029], ["Si", 0.8204, 0.1029, 0.8003], ["O", 0.6486, 0.9954, 0.8132], ["O", 0.6656, 0.8312, 0.9642], ["O", 0.6027, 0.7102, 0.8577], ["Si", 0.5128, 0.0785, 0.6778], ["Ga", 0.7989, 0.1341, 0.8983], ["O", 0.257, 0.8557, 0.7371], ["Ga", 0.8168, 0.8539, 0.6447], ["O", 0.3158, 0.6654, 0.9623], ["O", 0.3185, 0.4108, 0.8672], ["O", 0.5058, 0.0495, 0.8725], ["O", 0.8142, 0.0643, 0.7672]]}, "definitions": "The barrier for holes is the channel's valence edge less the insulator's, and that for electrons is the insulator's conduction edge less the channel's. By our own rule, the glass's valence edge passes over one filled level for every 20 anions, which in oxides usually puts it 0.2 to 0.7 eV under the highest, and with nitrogen can put it further. Its conduction edge passes over up to as many empty levels that are spread over fewer than ten atoms.", "run_times": ["r²SCAN and HSE06 on the channel's crystal (8 atoms): 8 s on 16 vCPUs (Intel Xeon).", "melt, quench and vibrations of the glass with PET-MAD, 6 runs (112 atoms): 2,393 to 4,398 s each on 4 vCPUs (AMD EPYC).", "r²SCAN relaxation of the glass in the DFT code, 6 runs (112 atoms): 117 to 2,294 s each on 16 vCPUs (AMD EPYC, Intel Xeon).", "levels of the glass in the DFT code, once with HSE06 and twice with dielectric-dependent PBE0, 6 runs (112 atoms): 257 to 358 s each on 16 vCPUs (AMD EPYC).", "melt and quench of the insulator on the channel with PET-MAD, 10 runs (292 atoms): 528 to 5,545 s each on 16 vCPUs (AMD EPYC, Intel Xeon).", "r²SCAN relaxation of the stack in the DFT code, 10 runs (388 atoms): 215 to 471 s each on 16 vCPUs (Intel Xeon)."]}